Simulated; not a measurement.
{"formula": "Hf4TiC5", "space_group": "I4/m", "property": "plasma frequency and Fermi velocity", "method": {"name": "r²SCAN", "program": "The DFT code and BoltzTraP2 26.3.1", "known_error": "In our tests on 28 metals, its plasma frequencies missed the measured ones by 13% in the median and were mostly too high, most of all in the magnets Fe and FeSn, at 1.7 and 2.6 times the measured."}, "notes": ["BoltzTraP2 interpolated the bands from 282 irreducible k-points. The sums over the Fermi surface are at 300 K, without spin–orbit coupling. The plasma frequency is Drude's, unscreened. All electrons are taken to have one mean free path λ, which isn't calculated. Correlations that make electrons heavier are left out."], "values": {"plasma_frequency_eV": 3.55, "rms_fermi_velocity_1e5_m_per_s": 6.96, "resistivity_times_mean_free_path_1e-16_ohm_m2": 28.4, "lowest_plasma_frequency_eV": 3.52, "highest_plasma_frequency_eV": 3.61, "resistivity_times_mean_free_path_along_best_axis_1e-16_ohm_m2": 27.6, "resistivity_times_mean_free_path_along_worst_axis_1e-16_ohm_m2": 28.8}, "structure": {"cell": {"a": 7.248, "c": 4.592}, "sites": [["Hf", "8h", 0.2013, 0.3999, 0], ["Ti", "2a", 0, 0, 0], ["C", "2b", 0, 0, 0.5], ["C", "8h", 0.0987, 0.7049, 0]], "relaxed_in": "r²SCAN", "starting_structure": "a calculated one from the Alexandria database"}, "ground_state": {"method": "r²SCAN", "program": "dft", "energy_above_hull_meV_per_atom": 34, "magnetic_order": "none"}, "notes_on_the_results": {"notes": ["The plasma frequency is 3.52 eV in the ab plane and 3.61 along c, with a root mean square of 3.55.", "The resistivity times λ is 28.8 × 10⁻¹⁶ Ω m² in the ab plane and 27.6 along c, with a harmonic mean of 28.4."]}, "run_times": {"this_property": ["r²SCAN single point with band energies (10 atoms, 360 k-points, bands at 94 k-points): 18 s on 4 vCPUs (Intel Xeon).", "r²SCAN single point with band energies, 2 runs (10 atoms, 360 k-points): 11 s (bands at 282 k-points) and 12 s (bands at 320 k-points) on 16 vCPUs (AMD EPYC).", "BoltzTraP2, band interpolation and Boltzmann transport, 2 runs (10 atoms, 6 bands): 9 s (282 irreducible k-points) and 13 s (94 irreducible k-points) on 4 vCPUs (AMD EPYC).", "Together these used 8.8 vCPU-minutes."]}}